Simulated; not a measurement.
{"formula": "Ba3Cu2O4F2", "space_group": "I4/mmm", "property": "altermagnetism and spin splitting", "method": {"name": "r²SCAN+U (U = 3 eV on Cu)", "program": "dft", "known_error": "Its classing of a given order agreed with a second analysis for all 137 antiferromagnets in our tests, so it is as sure as the calculated order and structure."}, "notes": ["The remaining notes are on the crystal's structure and ground state.", "In our tests on ten oxides and oxychlorides of divalent Cu, the gap in r²SCAN with a U missed measured ones by 0.4 eV on average, and was from 1.0 too narrow to 0.4 too wide.", "r²SCAN+U can choose the wrong magnetic order, or give one to a crystal that really has none."], "structure": {"cell": {"a": 3.957, "c": 22.039}, "sites": [["Ba", "2a", 0, 0, 0], ["Ba", "4e", 0, 0, 0.1704], ["Cu", "4e", 0, 0, 0.4129], ["O", "8g", 0, 0.5, 0.0873], ["F", "4e", 0, 0, 0.2948]], "relaxed_in": "r²SCAN+U (U = 3 eV on Cu)", "starting_structure": "a calculated one from the Alexandria database"}, "values": {"is_altermagnet": false, "largest_spin_moment_within_a_sphere_μB": 0.55}, "ground_state": {"method": "r²SCAN+U", "program": "dft", "energy_above_hull_meV_per_atom": 20, "magnetic_order": "antiferromagnetic"}, "notes_on_the_results": {"notes": ["In the calculated order, spins are opposed in all of the Cu–Cu pairs at 3.84 Å and in all at 3.96 Å. The real crystal's pattern can be another.", "It isn't an altermagnet, since a translation takes one spin's atoms to the other's, which makes the two spins' bands the same at every k-point. None of the orders that were searched is one."]}}